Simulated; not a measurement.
{"formula": "Hf2Cr2C3", "space_group": "C2/m", "property": "surface energy and work function", "of": {"face": "(3 1 -1)", "termination": "Cr, with Hf2C3 at 0.29 Å beneath it as cut"}, "method": {"name": "r²SCAN on a slab", "program": "dft", "known_error": "In our r²SCAN tests on four faces of Fe and Ni, work functions were 0.25 to 1.0 eV too low, and Fe's mean surface energy matched measurement; other magnets' are untested."}, "notes": ["The slab was started in the crystal's magnetic order, and no other was tried at the face.", "The surface stress is rough: in our test on one face of a metal, it went from 0.8 to 1.9 N/m with the mesh and the thickness.", "The moments are sizes, for each element's outermost atoms, however deep those lie. Each is within a sphere whose radius is about 0.4 of its atom's shortest bond, so a change in that bond at the face changes the value by that alone.", "The cut breaks 22.2 Hf–Cr (2.93 to 3.21 Å), 11.1 Hf–C (2.29 to 2.31 Å), 11.1 Hf–Hf (3.15 to 3.34 Å), 5.5 Cr–C (2.00 Å) and 2.8 Cr–Cr (2.68 Å) bonds per nm², for the two new faces together.", "The slab is bare and stoichiometric. A learned potential (PET-OMat) chose its cut and starting positions, from which r²SCAN relaxed it. A reconstruction may have been missed, and no other thickness was tried.", "The values leave out spin–orbit coupling.", "The remaining notes are on the crystal's structure and ground state.", "r²SCAN puts the magnetic metals Cr, Fe and Co too low in energy beside many of their compounds, so one that has been made can seem unstable, most of all where that element is among its competing phases.", "r²SCAN can give a metal moments that are too large, or that the real one lacks, and can choose the wrong order."], "caution": "Some of these results are doubtful; see the notes after them.", "values": {"surface_energy_J_per_m2": 1.92, "work_function_eV": 3.87, "tensile_surface_stress_averaged_over_directions_N_per_m": 2.2, "outer_atoms_move_out_from_slab_middle_A": {"Cr": -0.29}, "moment_within_spheres_of_topmost_atoms_μB": {"Cr": 1.94}, "their_moment_within_spheres_in_the_crystal_μB": {"Cr": 1.23}}, "structure": {"cell": {"a": 10.68, "b": 3.148, "c": 5.21, "beta": 109.52}, "sites": [["Hf", "4i", 0.3898, 0, 0.1638], ["Cr", "4i", 0.1552, 0, 0.3366], ["C", "2a", 0, 0, 0], ["C", "4i", 0.2454, 0, 0.7357]], "relaxed_in": "r²SCAN", "starting_structure": "a calculated one, made by putting other elements into a structure from the Materials Project or the Crystallography Open Database and relaxing it with the learned potential PET-OMat", "slab": {"atoms": 70, "thickness_A": 11.5, "surface_cell": {"a": 7.13, "b": 10.12, "gamma": 92.0}}}, "ground_state": {"method": "r²SCAN", "program": "dft", "energy_above_hull_meV_per_atom": 56, "magnetic_order": "antiferromagnetic"}, "notes_on_the_results": {"notes": ["Those differ slightly, which adds to the error of any difference between the runs, and can by itself fail a check."]}, "run_times": {"this_property": ["The learned potential PET-OMat, first guess at the structure, which DFT may not use (14 atoms): 11 s on 4 vCPUs (Intel Xeon).", "The learned potential PET-OMat, screening and relaxations of candidate slabs, 4 runs: from 38 s (at most 106 atoms, 1 face) to 3.6 min (at most 96 atoms, 13 faces) on 16 vCPUs, summing to 6.7 min.", "r²SCAN relaxation in a fixed cell, 2 runs (spin-polarised, cell with vacuum): 7 s (28 atoms, 84 k-points, 5 steps) and 9 s (70 atoms, 24 k-points, 6 steps) on one H100 GPU.", "r²SCAN relaxation in a fixed cell (42 atoms, 48 k-points, spin-polarised, cell with vacuum, 7 steps): 2.8 min on 16 vCPUs (AMD EPYC).", "r²SCAN single point, 3 runs (spin-polarised): from 6 s (14 atoms, 1,260 k-points) to 10 s (70 atoms, 48 k-points, cell with vacuum) on one H100 GPU, summing to 24 s.", "r²SCAN single point, 5 runs (spin-polarised): from 82 s (14 atoms, 1,392 k-points) to 14 min (84 atoms, 54 k-points, cell with vacuum) on 16 vCPUs, summing to 27 min.", "r²SCAN relaxation in a fixed cell (84 atoms, 24 k-points, spin-polarised, cell with vacuum, 7 steps): 6.2 h on 16 vCPUs (AMD EPYC).", "Together these used 109 vCPU-hours and 40 s of an H100.", "These runs were for 4 cuts of its faces together."]}}